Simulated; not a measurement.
{"formula": "CoNi8", "space_group": "I4/mmm", "property": "optical response and colour of a metal", "method": {"name": "r²SCAN", "program": "dft", "known_error": "In our tests on 21 metals, its reflectance near 633 nm missed the measured one by 4 percentage points in the median, but by 19 to 28 in copper, TiN and AuAl₂, and in an earlier test by 38 in VN."}, "notes": ["The spectrum is that of independent particles, without local fields or spin–orbit coupling. The free electrons' damping isn't calculated, but taken as 0.1 eV. The transitions between bands are smeared by 0.1 eV, and their lifetimes, which would smooth peaks and dips, are left out.", "A reflectance is a flat surface's at normal incidence, and the colour is that of its mirror reflection in daylight. They and ε are means over polarisations. The film is free-standing and has that mean ε, and the sunlight is AM1.5G. The sphere is far smaller than the wavelength, and a value for a range is a mean over photon energy.", "These are the figures of the magnetic order that is given, and can change much with that order. The plasma energy and colour can be far off if the moments are false.", "The lowest plasmon is taken as the first energy at which ε₁ rises through zero with an ε₂ under 2, or under 5 if that zero is sharp.", "The remaining notes are on the crystal's structure and ground state.", "r²SCAN can give a metal moments that are too large, or that the real one lacks, and can choose the wrong order."], "values": {"unscreened_plasma_energy_of_free_electrons_eV": 6.76, "least_unscreened_plasma_energy_over_polarisations_eV": 6.7, "polarisation_of_plasmon_and_onset": "none, as they are those of the mean ε", "lowest_plasmon_eV": null, "interband_onset_eV": null, "reflectance_percent": {"450 nm": 70, "550 nm": 67, "633 nm": 68, "650 nm": 69}, "permittivity_at_633_nm": {"ε1": -13, "ε2": 23}, "interband_ε2": {"0.5 eV": 77, "0.75 eV": 46, "1 eV": 30, "1.25 eV": 30, "1.5 eV": 28, "2 eV": 22, "3 eV": 11, "5 eV": 3.6}, "plasmonic_quality_−ε1/ε2_at_633_nm": 0.57, "colour_CIELAB": {"L*": 86, "a*": 0, "b*": -1, "C*": 1}, "sunlight_absorbed_by_an_opaque_piece_percent": 26, "daylight_through_a_10_nm_film_percent": 17, "width_of_hyperbolic_range_eV": 0.0, "absorption_of_a_small_sphere_in_water_um2_per_um3": {"400 to 700 nm": 12, "700 to 1350 nm": 3.5}, "mean_interband_ε2_from_800_to_2500_nm": 39}, "structure": {"cell": {"a": 7.366, "c": 3.49}, "sites": [["Co", "2a", 0, 0, 0], ["Ni", "8h", 0.3349, 0.3349, 0], ["Ni", "8i", 0.3323, 0, 0]], "relaxed_in": "r²SCAN", "starting_structure": "a calculated one from the Alexandria database"}, "ground_state": {"method": "r²SCAN", "program": "dft", "energy_above_hull_meV_per_atom": 0, "magnetic_order": "ferromagnetic"}, "notes_on_the_results": {"notes": ["The DFT code found the electrons' ground state again for the spectrum, with its own PAW datasets, at the structure that an earlier build had relaxed. The spectrum's ε₁ includes, at each photon energy, the part from the empty bands above those that are summed, and from the atoms' cores where their datasets allow that.", "The free electrons' plasma energy is 6.76 eV (6.8 across c and 6.7 along c). The mean ε₁ first rises through zero at 5.71 eV, but with an ε₂ of 4.4 that is too damped to count as a plasmon. With such a loss a zero counts only if its width is under a fifth of its energy, and this one's width is 1.94 eV. The mean ε has no plasmon up to 24 eV.", "Up to 8 eV, the mean ε₂ of the transitions between bands has a local peak of 7.5 at 6.3 eV. It is already over 1 at 0.3 eV, the lowest energy that is looked at, so no onset is given.", "Between 0.5 and 5 eV, a small sphere of it in water absorbs with its most prominent peak at 4.80 eV, where its cross-section for each volume is 125 μm² per μm³ and ε is −2.5 + 3.8i. The sphere's plasmon needs ε₁ near −3.5 and a small ε₂."]}, "run_times": {"this_property": ["r²SCAN single point with independent-particle optics (9 atoms, 1,280 k-points, 78 empty bands, k·p interpolation between 640 of the k-points, spin-polarised): 4.5 min on 16 vCPUs (Intel Xeon)."]}}